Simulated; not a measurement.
{"formula": "K3Na2SnP3", "space_group": "Cmce", "property": "point defect", "of": {"defect": "K vacancy", "site": ["K", "16g", 0.1673, 0.228, 0.8239]}, "method": {"name": "HSE06 supercell at one k-point, with the atoms held where r²SCAN+rVV10 left them after a search in PBEsol, and corrected for its size", "program": "VASP 6.6.1, with our DFT code for the band gap and the permittivities, and pydefect 0.10.1 for the correction", "known_error": "This sort of defect wasn't checked systematically, but donors' levels deeper than 0.1 eV were 0.3 eV from measured ones on average, and anion vacancies' 0.5 eV; it binds localised holes less deeply than our study in r²SCAN, by up to 2 eV in the widest gaps."}, "notes": ["VASP then ran HSE06 on three of the defect's structures and on the perfect cell, with the atoms held. Those are the states that were stable in r²SCAN or might become so, and the hybrid hasn't tested any other charge. The valence-band top is the perfect cell's highest level, moved by r²SCAN's step from its k-point to the true top, and the gap of 1.8 eV is HSE06's by our DFT code. These values leave out spin–orbit coupling, which hardly changes the ground state's gap.", "The remaining notes are on the crystal's structure and ground state.", "The gap in r²SCAN+rVV10 is typically 20 to 30% too narrow, by our tests."], "caution": "Some of these results are doubtful; see the notes after them.", "structure": {"cell": {"a": 19.827, "b": 6.617, "c": 14.904}, "sites": [["K", "8f", 0, 0.2359, 0.1802], ["K", "16g", 0.1673, 0.228, 0.8239], ["Na", "8d", 0.0808, 0, 0], ["Na", "8d", 0.2446, 0, 0], ["Sn", "8d", 0.4114, 0, 0], ["P", "8f", 0, 0.2043, 0.407], ["P", "16g", 0.1583, 0.2205, 0.604]], "relaxed_in": "r²SCAN+rVV10", "starting_structure": "a calculated one from the Materials Project"}, "values": {"stable_charges": null, "transition_levels": null}, "ground_state": {"method": "r²SCAN+rVV10", "program": "our DFT code", "energy_above_hull_meV_per_atom": 0, "magnetic_order": "none"}, "notes_on_the_results": {"notes": ["Charges from +1 to −1 were calculated, in a supercell of 72 atoms whose images lie 10.5 Å apart. There, at one mean-value k-point, away from Γ, VASP relaxed six defect structures with PBEsol, and then, with r²SCAN+rVV10, the best at each charge that the defect held. A relaxation stops, often at its first step in the second functional, once it is predicted to gain under 4 meV more in the first or 8 meV in the second, and that gain is counted. One that runs out of steps may have up to 50 meV left. The size correction (after Kumagai and Oba) uses a static permittivity of 8.6 to 13.2 by axis. Of two sites it is on the one that is lowest at a charge of −1, by 0.12 eV in PBEsol. Its other charges were started only there, and on another site its levels may differ.", "Its levels in HSE06 aren't settled, since not every run finished soundly.", "Counting from the valence-band top, the study from r²SCAN+rVV10's energies, in the same gap, has (0/−1) at 0.50 eV. That study's energy at a charge of 0 isn't plain r²SCAN's, whose self-interaction tends to spread a carrier. The trapped hole's energy is taken from its orbital, as calculated in the same structure without that carrier.", "These further numbers aren't settled. By HSE06's own states, at 0 and −1, (0/−1) lies 0.23 eV above the valence-band top."]}, "run_times": {"this_property": ["Our DFT code, r²SCAN single point (36 atoms, 12 k-points): 25 s on 4 vCPUs (AMD EPYC).", "Our DFT code, r²SCAN single point (36 atoms, 48 k-points): 17 s on 16 vCPUs (AMD EPYC).", "Our DFT code, r²SCAN single point with band energies, 3 runs (36 atoms): from 10 s (24 k-points, bands at 4 k-points) to 27 s (12 k-points, bands at 59 k-points) on 16 vCPUs (AMD EPYC), summing to 57 s.", "Our DFT code, HSE06 single point with band energies (36 atoms, 6 k-points, bands at 2 k-points): 2.8 min on 32 vCPUs (Intel Xeon).", "Our DFT code, r²SCAN DFPT Γ-point phonons, permittivity and Born charges with their ground state (36 atoms, 16 k-points, further k-points of its own for the field's response): 3.0 min on 16 vCPUs (AMD EPYC).", "pydefect, finite-size charge corrections, 14 runs: 2 to 3 s each on 4 vCPUs (AMD EPYC), summing to 31 s.", "Its runs, timed or not, include those on the perfect crystal, and the semilocal search for the defect's structures."]}}